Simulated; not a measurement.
{"formula": "LaCu2In2", "space_group": "C2/m", "property": "orbital make-up of the electronic states", "method": {"name": "r²SCAN, with Löwdin's projections of the states", "program": "our DFT code", "known_error": "In our tests on 61 crystals, our DFT code and VASP agreed within 0.05 eV on a centre and 1 point on a share nine times in ten, but another choice of orbitals often changes a share by 10 to 60% of itself, and typically moves a centre by 0.1 eV, or by 0.3 for an early metal's d and 0.7 for a metal's p."}, "notes": ["Our DFT code projects the states on free atoms' orbitals, made orthogonal by Löwdin's method, and our own script averages over energy, so counts and shares are approximate.", "A shell's centre is the mean energy of the middle 80% of its filled states, over all its element's atoms, and its marks are the means around their 10% and 90% points. Its count includes its share of the bonds, so a formally empty shell has one too.", "Energies are from the Fermi level, and states are counted down to −12 eV, or −17 for La 5d, In 5s and In 5p. A shell may have gaps between its marks, so its centre is a mean and needn't be a level. Weight in a distant band can pull a mark far out, and the centre too.", "Densities of states are of both spins, and are converged to about 5%, except beside narrow peaks and in dips. Those at the Fermi level are averaged over about 0.1 eV, so beside a steep edge they take in its tail.", "The rest of the states lies in shells that aren't named, such as most elements' outer s, or in no orbital, as between the atoms. Most metals' empty p shells aren't projected on, so their neighbours' counts and shares take in part of that weight.", "The d shell of La is wide enough to take in part of the neighbours' states, so its weight in the filled states and at the Fermi level can be too high.", "The f shell of La is empty in the free atom, so its count is mixed in from other states, and its weight in the filled states and at the Fermi level depends much on the projection.", "These states are calculated without spin–orbit coupling, which would split In 5p."], "values": {"filled_shells": {"La 5d": {"electrons_per_atom": 2.2, "centre_eV": -2.25, "lower_mark_eV": -6.0, "upper_mark_eV": -0.3}, "La 4f": {"electrons_per_atom": 0.2, "centre_eV": -1.65, "lower_mark_eV": -4.1, "upper_mark_eV": -0.2}, "Cu 3d": {"electrons_per_atom": 9.7, "centre_eV": -3.28, "lower_mark_eV": -4.0, "upper_mark_eV": -2.5}, "In 5s": {"electrons_per_atom": 1.2, "centre_eV": -5.81, "lower_mark_eV": -8.0, "upper_mark_eV": -1.7}, "In 5p": {"electrons_per_atom": 2.3, "centre_eV": -2.56, "lower_mark_eV": -6.1, "upper_mark_eV": -0.4}}, "states_at_the_fermi_level_per_eV_per_atom": 0.52, "mean_states_per_eV_per_atom_in_ranges_from_the_fermi_level": {"−1.5 to 0 eV": 0.52, "−0.3 to 0 eV": 0.52, "0 to 0.3 eV": 0.57, "0 to 1.5 eV": 0.42}, "shares_at_the_fermi_level_percent": {"In 5p": 40, "La 5d": 34, "Cu 3d": 7, "In 5s": 5, "La 4f": 4, "the rest": 10}, "states_at_the_fermi_level_per_eV_per_atom_of_its_element": {"La 5d": 0.89, "La 4f": 0.091, "Cu 3d": 0.089, "In 5s": 0.06, "In 5p": 0.52}}, "structure": {"cell": {"a": 10.572, "b": 4.297, "c": 4.971, "beta": 106.6}, "sites": [["La", "2a", 0, 0, 0], ["Cu", "4i", 0.2661, 0, 0.8736], ["In", "4i", 0.3519, 0, 0.4285]], "relaxed_in": "r²SCAN", "starting_structure": "a calculated one from the Alexandria database"}, "ground_state": {"method": "r²SCAN", "program": "our DFT code", "energy_above_hull_meV_per_atom": 25, "magnetic_order": "none"}, "notes_on_the_results": {"notes": ["Within 1.5 eV of the Fermi level the density of states, per eV and atom and averaged over about 0.1 eV, is highest (0.65) at −0.35 eV. Within 1.5 eV of the Fermi level it is lowest (0.26) at +1.25 eV."]}, "run_times": {"this_property": ["Our DFT code, r²SCAN single point with density of states (5 atoms, 648 k-points, 4,046-point k-mesh for the density of states): 27 s on 16 vCPUs (AMD EPYC)."]}}